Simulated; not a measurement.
{"formula": "CeRu2Si2", "space_group": "I4/mmm", "property": "the elastic constants, and the bulk, shear and Young's moduli", "method": {"name": "small strains, starting from the crystal as relaxed in rev-vdW-DF2", "program": "VASP 6.6.1", "run_in": "rev-vdW-DF2", "as_run": ["VASP strained the relaxed crystal, in rev-vdW-DF2."], "in_general": "The cell is strained slightly along each independent direction, its atoms are relaxed, and the elastic constants are read from the stresses, in the ground state's own method and magnetic order. The moduli are Hill's means for a dense polycrystal at 0 K. They say how a perfect crystal gives at first, and nothing of when it yields or breaks. Our DFT code, VASP or ABINIT gives the forces and stresses, and our own scripts fit the constants to them. Outside our DFT code they also relax the atoms, and they correct VASP's stress for its cutoff."}, "notes": ["VASP strained the relaxed crystal, in rev-vdW-DF2."], "structure": {"cell": {"a": 4.187, "c": 9.647}, "sites": [["Ce", "2a", 0, 0, 0], ["Ru", "4d", 0, 0.5, 0.25], ["Si", "4e", 0, 0, 0.3684]], "relaxed_in": "rev-vdW-DF2", "starting_structure": "a measured one from the Crystallography Open Database"}, "values": {"bulk_modulus_in_GPa": 153, "shear_modulus_in_GPa": 77, "Young's_modulus_in_GPa": 197}, "notes_on_the_results": {"notes": ["Elastic constants in GPa (atoms relaxed under strains of about 2%, x along a and y in the plane of a and b): C₁₁ = 250, C₁₂ = 147, C₁₃ = 91.0, C₃₃ = 229, C₄₄ = 73.0, C₆₆ = 116.", "A polycrystal, by Hill's mean: bulk modulus 153 GPa, shear modulus 76.5 GPa, Young's modulus 197 GPa, Poisson's ratio 0.29."]}, "run_times": {"this_calculation": ["The learned potential PET-OMat, finite-difference Hessian to precondition DFT's relaxation, 4 runs (5 atoms): 10 to 12 s each on 4 vCPUs (AMD EPYC), summing to 44 s.", "VASP, rev-vdW-DF2 relaxation in a fixed cell for the elastic constants, 4 runs (5 atoms, 16×16×16 k-mesh): from 22 min (2 steps) to 68 min (3 steps) on 16 vCPUs, summing to 2.7 h.", "Together these used 43 vCPU-hours."]}}